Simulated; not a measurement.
{"formula": "C16H40As2N2Se6", "space_group": "P-1", "property": "effective masses", "method": {"name": "r²SCAN+rVV10 without spin–orbit coupling or phonons, as the bare bands' conductivity masses, averaged over each edge's carriers at 300 K", "program": "The DFT code and BoltzTraP2 26.3.1"}, "notes": ["A carrier's mass is the harmonic mean over directions.", "The distance to the next band is the least at one k-point, among the states within 0.1 eV of the edge.", "A density-of-states mass gives the effective density of states at 300 K, and can lie under the conductivity mass where a band isn't parabolic.", "Values are capped at 50 mₑ. A heavier mass is only rough, and the interpolation's noise can make it far too light.", "Coordinates of k are in the reciprocal axes of the conventional cell.", "The remaining notes are on the crystal's structure and ground state.", "In a crystal of molecules, the gap in r²SCAN+rVV10 was typically 35 to 45% narrower than by G₀W₀ in our tests."], "values": {"electron_mass_mₑ": 3.3, "electron_masses_by_direction_mₑ": {"at 6° from a": 1.2, "at 13° from the normal to the ac plane": 13, "normal to the ab plane": "over 50"}, "electron_density_of_states_mass_mₑ": 4.4, "effective_density_of_conduction_states_at_300_K_per_cm3": 2.3e+20, "conduction_bottom_at": "zone-boundary point k = (0, 0.5, 0)", "distance_to_the_next_conduction_band_eV": 0.11, "hole_mass_mₑ": 42, "hole_masses_by_direction_mₑ": {"at 8° from a": 20, "at 11° from the normal to the ab plane": "over 50", "at 21° from the normal to the ac plane": "over 50"}, "hole_density_of_states_mass_mₑ": 12, "effective_density_of_valence_states_at_300_K_per_cm3": 1e+21, "valence_top_at": "zone-boundary point k = (0, 0.5, −0.5)", "distance_to_the_next_valence_band_eV": 0.09}, "structure": {"cell": {"a": 7.413, "b": 8.302, "c": 12.759, "alpha": 98.34, "beta": 96.82, "gamma": 114.87}, "sites": [["C", "2i", 0.0033, 0.2017, 0.3271], ["C", "2i", 0.1201, 0.3551, 0.4252], ["C", "2i", 0.263, 0.9703, 0.8996], ["C", "2i", 0.2685, 0.707, 0.7147], ["C", "2i", 0.2976, 0.0975, 0.5763], ["C", "2i", 0.3165, 0.0202, 0.7943], ["C", "2i", 0.3183, 0.9332, 0.6024], ["C", "2i", 0.4888, 0.7551, 0.7556], ["H", "2i", 0.028, 0.0823, 0.333], ["H", "2i", 0.0529, 0.2463, 0.2547], ["H", "2i", 0.0748, 0.3204, 0.5004], ["H", "2i", 0.1116, 0.4803, 0.415], ["H", "2i", 0.102, 0.9231, 0.9004], ["H", "2i", 0.1423, 0.0809, 0.5672], ["H", "2i", 0.1749, 0.6435, 0.7707], ["H", "2i", 0.2103, 0.6096, 0.6374], ["H", "2i", 0.2491, 0.8187, 0.5329], ["H", "2i", 0.2796, 0.3833, 0.433], ["H", "2i", 0.2657, 0.1203, 0.7756], ["H", "2i", 0.307, 0.8677, 0.9214], ["H", "2i", 0.3454, 0.0948, 0.9622], ["H", "2i", 0.3953, 0.2211, 0.6371], ["H", "2i", 0.3443, 0.1153, 0.4992], ["H", "2i", 0.411, 0.1778, 0.297], ["H", "2i", 0.4799, 0.0792, 0.7987], ["H", "2i", 0.452, 0.1591, 0.1632], ["H", "2i", 0.479, 0.9683, 0.6249], ["H", "2i", 0.4969, 0.6278, 0.76], ["As", "2i", 0.1037, 0.7428, 0.1283], ["N", "2i", 0.2247, 0.8644, 0.6959], ["Se", "2i", 0.0954, 0.7758, 0.3092], ["Se", "2i", 0.2312, 0.5158, 0.1278], ["Se", "2i", 0.2557, 0.4484, 0.9454]], "relaxed_in": "r²SCAN+rVV10", "starting_structure": "a measured one from the Crystallography Open Database"}, "ground_state": {"method": "r²SCAN+rVV10", "program": "dft", "energy_above_hull_meV_per_atom": 67, "magnetic_order": "none"}, "notes_on_the_results": {"notes": ["Electrons, whose edge lies at the zone-boundary point k = (0, 0.5, 0): 1.25 mₑ at 6° from a, 12.6 at 13° from the normal to the ac plane and 54 normal to the ab plane, with a harmonic mean of 3.34. Their density-of-states mass, with all bands and valleys, is 4.40 mₑ. At the edge's own wavevector, the next band lies 0.29 eV higher. Among the states within 0.1 eV of the edge, that vertical distance falls to about 0.11 eV.", "Holes, whose edge lies at the zone-boundary point k = (0, 0.5, −0.5): 20.2 mₑ at 8° from a, 56 at 11° from the normal to the ab plane and 230 at 21° from the normal to the ac plane, with a harmonic mean of 41.7. Their density-of-states mass, with all bands and valleys, is 11.7 mₑ. At the edge's own wavevector, the next band lies 0.15 eV lower. Among the states within 0.1 eV of the edge, that vertical distance falls to about 0.09 eV."], "on_the_method": {"known_error": "We have no test on crystals of molecules or on bands as narrow as its electrons' and holes', whose masses depend strongly on the functional, and whose real carriers often hop as small polarons."}}, "run_times": {"this_property": ["r²SCAN+rVV10 single point with band energies, 5 runs (66 atoms, 18 k-points): from 36 s (bands at 46 k-points) to 2.4 min (bands at 320 k-points) on 16 vCPUs (Intel Xeon), summing to 7.4 min.", "BoltzTraP2, band interpolation and Boltzmann transport (66 atoms, 7 bands, 352 irreducible k-points): 5 s on 4 vCPUs (AMD EPYC).", "Together these used 2.0 vCPU-hours."]}}